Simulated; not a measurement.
{"formula": "FrMoF6", "space_group": "Immm", "property": "relaxed structure and formation energy", "method": {"name": "r²SCAN+U (U = 2.7 eV on Mo)", "program": "dft", "known_error": "On oxides and halides with a U in our tests, it missed measured formation enthalpies by 0.03 eV per atom and volumes by 1% on average."}, "notes": ["A learned potential took the relaxation's first steps, and DFT finished it. No distortion of lower symmetry was looked for, except any that an order of spins or orbitals brings, so the crystal may be unstable against one.", "The values with spin–orbit coupling rest on a further run, with no atom moved and the spins started along c. All the others leave it out.", "The hull is built from a list of measured and predicted phases of these elements, in the same method. Most of those were relaxed by a learned potential and then loosely by DFT, which in a few left the potential's cell as it was.", "The energies of the metals with a U, and of O₂, F₂ and Cl₂, each have a shift that is fitted to measured formation enthalpies.", "In our tests on fluorides of Cr and Co, the method favoured the metal's higher valence by about 0.2 eV per metal atom, which bears on the energy above the hull.", "A label such as F1 counts that element's sites, in the structure's order.", "The formation energy is relative to bcc Fr (a calculated form, as the solid has never been made), Mo's fitted energy and F₂'s fitted energy.", "Nearly all the compounds of Fr from which the hull is built are copies of like elements' compounds, so a missing competing phase is likelier than usual.", "Francium has no stable isotope, so this crystal is radioactive.", "The gap in r²SCAN+U may be too narrow, but a U on Mo or W can also open a gap in a crystal that is really a metal.", "r²SCAN+U can choose the wrong magnetic order, or give one to a crystal that really has none.", "A U can give moments to a compound with one d electron that really has none, as it does the metal SrVO₃, and VO₂, whose ions really pair.", "With a U, an order of the d orbitals can distort a crystal far more than it really does."], "caution": "Some of these results are doubtful; see the notes after them.", "structure": {"cell": {"a": 6.976, "b": 7.155, "c": 9.93}, "sites": [["Fr", "2a", 0, 0, 0], ["Mo", "2c", 0.5, 0.5, 0], ["F", "4i", 0, 0, 0.3078], ["F", "8n", 0.314, 0.3096, 0]], "relaxed_in": "r²SCAN+U (U = 2.7 eV on Mo)", "before_relaxation": {"source": "a guess, made by putting other elements into another crystal's structure, with its cell estimated from like compounds, by learned potentials and a fit to DFT's volumes", "space_group": "Fm-3m", "cell": {"a": 9.97}, "sites": [["Fr", "4a", 0, 0, 0], ["Mo", "4b", 0.5, 0.5, 0.5], ["F", "24e", 0.3088, 0, 0]]}}, "values": {"formation_energy_eV_per_atom": -2.815, "energy_above_hull_meV_per_atom": 0, "band_gap_eV": 1.71, "gap_is_direct": true, "least_direct_gap_eV": 1.71, "density_g_per_cm3": 2.9, "volume_Å3_per_atom": 30.98, "magnetic_order": "ferromagnetic", "kind_of_order_is_decided_in_this_method": false, "net_moment_μB_per_formula_unit": 1.0, "formation_energy_with_spin_orbit_eV_per_atom": -2.814, "band_gap_with_spin_orbit_eV": 1.71, "dimensions_of_bonding": 3, "is_polar": false, "nearest_neighbours_Å": {"Mo–F": 1.88, "Fr–F": 3.06}, "neighbours": {"Fr": "6 F (2 at 3.06 and 4 at 3.12 Å) [FrF₆ octahedron]", "Mo": "6 F (4 at 1.88 and 2 at 1.91 Å) [MoF₆ octahedron]", "F1": "1 Mo at 1.91 Å and 1 Fr at 3.06 Å", "F2": "1 Mo at 1.88 Å and 1 Fr at 3.12 Å"}, "lowest_mixture_of_other_formulas": [{"formula": "FrMoF7", "space_group": "Pa-3", "share_of_atoms": 0.675, "formation_energy_eV_per_atom": -2.748, "structure_is_by_analogy": true}, {"formula": "Fr2MoF6", "space_group": "Fm-3m", "share_of_atoms": 0.225, "formation_energy_eV_per_atom": -2.959, "structure_is_by_analogy": true}, {"formula": "MoF3", "space_group": "R-3c", "share_of_atoms": 0.1, "formation_energy_eV_per_atom": -2.795, "structure_is_from": "the Materials Project"}], "energy_above_that_mixture_meV_per_atom": -15}, "notes_on_the_results": {"notes": ["The lowest orders that were compared lie within 1 meV per magnetic atom of each other, so in this method the crystal would order only below about 10 K, if at all, unless other pairs of spins couple more strongly.", "The crystal's relaxation began in space group Fm-3m with 8 atoms in the primitive cell, and didn't keep that symmetry.", "Another structure of this formula, one built by analogy with a form of NaMoF₆, in space group Fm-3m, is level with the crystal, and has nearly the same volume.", "The magnetic order is undecided, since the lowest states are too close to rank with confidence.", "Occupations of the d shells' natural orbitals, out of 1 for each spin, with U = 2.7 eV on Mo: Mo, majority 0.96, 0.34, 0.33, 0.28, 0.27 and minority 0.32 × 2, 0.25 × 2, 0.21.", "The electrons with a U may settle in several states, and this is the lowest that a search found in this cell. The orbitals with a U have less symmetry than the starting structure, and the atoms were free to follow.", "The band gap is direct, at the zone-boundary point k = (0, 0, 1). Both edges of the gap belong to the majority spin. Here k is in the reciprocal axes of the conventional cell."]}, "run_times": {"relaxation_and_ground_state": ["The learned potential PET-MAD, first guess at the structure, which DFT may not use (8 atoms): 13 s on 4 vCPUs (AMD EPYC).", "r²SCAN+U single point, 16 runs: from 10 s (8 atoms, 3×3×3 k-mesh, spin-polarised, light settings) to 34 s (16 atoms, 16 k-points, spin-polarised, light settings) on 4 vCPUs, summing to 5.3 min.", "r²SCAN+U search for the lowest filling of the orbitals, 3 runs (8 atoms, spin-polarised, light settings): from 8 s to 2.3 min (both of those: 16 k-points) on 4 vCPUs (AMD EPYC), summing to 3.4 min.", "r²SCAN+U relaxation, 3 runs (8 atoms, spin-polarised): from 58 s (4×4×4 k-mesh, 4 steps) to 10 min (48 k-points, 31 steps) on 4 vCPUs (AMD EPYC), summing to 14 min.", "r²SCAN+U relaxation, 3 runs (spin-polarised, 2 steps): from 25 s (8 atoms, 192 k-points) to 46 s (16 atoms, 96 k-points) on 16 vCPUs (AMD EPYC), summing to 96 s.", "r²SCAN+U single point with band energies (8 atoms, 192 k-points, bands at 52 k-points, spin-polarised): 19 s on 16 vCPUs (AMD EPYC).", "r²SCAN+U single point with band energies, 2 runs (8 atoms, spin-polarised): 19 s (3×3×3 k-mesh, bands at 14 k-points) and 41 s (192 k-points, bands at 13 k-points) on 4 vCPUs (AMD EPYC).", "r²SCAN+U+SOC single point with band energies (8 atoms, 3×3×3 k-mesh, bands at 14 k-points): 28 s on 16 vCPUs (AMD EPYC).", "Together these used 2.2 vCPU-hours."]}}